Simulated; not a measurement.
{"formula": "SrFe2O4", "space_group": "P2_1/m", "property": "relaxed structure and formation energy", "method": {"name": "r²SCAN+U (U = 2.5 eV on Fe)", "program": "dft", "known_error": "On oxides and halides with a U in our tests, it missed measured formation enthalpies by 0.03 eV per atom and volumes by 1% on average. Its competing phases and elements may have used any of our builds. Put on one zero, their energies agreed within 0.13 meV per atom in nine of ten, but about one magnetic run in fifty ended in another state."}, "notes": ["A learned potential took the relaxation's first steps, and DFT finished it. No distortion of lower symmetry was looked for, except any that an order of spins or orbitals brings, so the crystal may be unstable against one.", "The hull is built from a list of measured and predicted phases of these elements, in the same method. Most of those were relaxed by a learned potential and then loosely by DFT, which in a few left the potential's cell as it was.", "The energies of the metals with a U, and of O₂, F₂ and Cl₂, each have a shift that is fitted to measured formation enthalpies.", "A label such as Fe1 counts that element's sites, in the structure's order.", "The formation energy is relative to fcc Sr (ferromagnetic in r²SCAN, unlike the real metal; the moments lower that metal by about 8 meV per Sr atom), Fe's fitted energy and O₂'s fitted energy.", "Its gap is called direct or indirect in the zone of the magnetic cell, which is twice as large as the crystal's primitive cell and folds its bands.", "In our tests on oxides, the gap in r²SCAN with a U missed measured ones by 0.5 eV on average, and was about as often too wide as too narrow.", "r²SCAN+U can choose the wrong magnetic order, or give one to a crystal that really has none."], "structure": {"cell": {"a": 5.912, "b": 4.011, "c": 7.548, "beta": 101.4}, "sites": [["Sr", "2e", 0.2292, 0.25, 0.4235], ["Fe", "2e", 0.3448, 0.25, 0.8668], ["Fe", "2e", 0.8429, 0.25, 0.8906], ["O", "2e", 0.0403, 0.25, 0.6948], ["O", "2e", 0.1454, 0.25, 0.0741], ["O", "2e", 0.5568, 0.25, 0.6919], ["O", "2e", 0.6402, 0.25, 0.0734]], "relaxed_in": "r²SCAN+U (U = 2.5 eV on Fe)", "before_relaxation": {"source": "a calculated one from the Open Quantum Materials Database", "space_group": "P2_1/m", "cell": {"a": 5.879, "b": 4.054, "c": 7.473, "beta": 101.13}, "sites": [["Sr", "2e", 0.23, 0.25, 0.4232], ["Fe", "2e", 0.346, 0.25, 0.8684], ["Fe", "2e", 0.8441, 0.25, 0.8909], ["O", "2e", 0.0411, 0.25, 0.6936], ["O", "2e", 0.146, 0.25, 0.0756], ["O", "2e", 0.5582, 0.25, 0.6905], ["O", "2e", 0.64, 0.25, 0.0762]]}}, "values": {"formation_energy_eV_per_atom": -2.14, "energy_above_hull_meV_per_atom": 20, "band_gap_eV": 1.98, "gap_is_direct": true, "least_direct_gap_eV": 1.98, "density_g_per_cm3": 4.99, "volume_Å3_per_atom": 12.53, "magnetic_order": "antiferromagnetic", "kind_of_order_is_decided_in_this_method": true, "net_moment_μB_per_formula_unit": 0.0, "dimensions_of_bonding": 3, "is_polar": false, "nearest_neighbours_Å": {"Fe–O": 1.99, "Sr–O": 2.51}, "neighbours": {"Sr": "7 O at 2.51 to 2.61 Å", "Fe1": "6 O at 1.99 to 2.14 Å [FeO₆ octahedron, angles 81 to 100°]", "Fe2": "6 O at 2.00 to 2.06 Å [FeO₆ octahedron, angles 85 to 96°]", "O1 and O3": "2 Fe at 1.99 to 2.06 Å (93 to 96° apart) and 3 Sr at 2.51 to 2.61 Å", "O2": "4 Fe (2 at 2.02, 1 at 2.03 and 1 at 2.14 Å) and 1 Sr at 2.58 Å", "O4": "4 Fe (1 at 2.00, 2 at 2.05 and 1 at 2.10 Å)"}, "shortest_distances_of_other_pairs_Å": {"Fe–Fe": 2.91, "Sr–Fe": 3.07, "Sr–Sr": 3.73}, "lowest_mixture_of_other_formulas": [{"formula": "Sr2Fe2O5", "space_group": "Ima2", "share_of_atoms": 0.643, "formation_energy_eV_per_atom": -2.415}, {"formula": "Fe2O3", "space_group": "R-3c", "share_of_atoms": 0.357, "formation_energy_eV_per_atom": -1.703, "structure_is_from": "the Materials Project"}], "energy_above_that_mixture_meV_per_atom": 20}, "measured": ["Measured on SrFe2O4 (P21/c): volume 14.32 Å³/atom (diffraction)."], "notes_on_the_results": {"notes": ["Through its 7 O, Sr shares faces with 2 Fe, edges with 6 Sr and 1 Fe, and corners with 8 Fe. Through its 6 O, Fe1 shares edges with 1 Sr and 6 Fe, and corners with 5 Sr and 2 Fe (Fe–O–Fe 155°). Through its 6 O, Fe2 shares faces with 2 Sr, edges with 6 Fe, and corners with 3 Sr and 2 Fe (Fe–O–Fe 165°).", "Another structure of this formula, a measured one (COD 1526519) in space group P2_1/c, lies 18 meV per atom below the crystal. That structure has a formation energy of −2.159 eV per atom and 14.4 Å³ per atom, and is listed with 56 atoms in its primitive cell. On its own mesh of k-points, that structure's gap is 3.4 eV in r²SCAN+U (a full calculation may find another magnetic order, and a gap that differs by about 1 eV).", "The relaxed crystal is itself among the listed phases, one from OQMD.", "Occupations of the d shells' natural orbitals, out of 1 for each spin, with U = 2.5 eV on Fe: Fe1, majority 1.00 × 3, 0.99 × 2 and minority 0.27, 0.25, 0.10, 0.09 × 2; Fe2, majority 1.00 × 3, 0.99 × 2 and minority 0.29, 0.27, 0.10, 0.09 × 2."]}, "run_times": {"relaxation_and_ground_state": ["The learned potential PET-OMat, first guess at the structure, which DFT may not use (14 atoms): 7 s on 4 vCPUs (Intel Xeon).", "r²SCAN+U single point, 16 runs (spin-polarised): from 10 s to 19 s (both of those: 14 atoms, 48 k-points, light settings) on 4 vCPUs (AMD EPYC), summing to 4.2 min.", "r²SCAN+U single point, 19 runs (spin-polarised): from 6 s (28 atoms, 24 k-points, light settings) to 48 s (28 atoms, 144 k-points) on 16 vCPUs (AMD EPYC), summing to 3.8 min.", "r²SCAN+U relaxation, 3 runs (spin-polarised): from 8 s (14 atoms, 48 k-points, 6 steps) to 23 s (28 atoms, 36 k-points, 6 steps) on 16 vCPUs (AMD EPYC), summing to 50 s.", "r²SCAN+U single point (14 atoms, 48 k-points, light settings): 18 s on 4 vCPUs (AMD EPYC).", "r²SCAN+U single point with band energies, 2 runs (28 atoms, 144 k-points, spin-polarised): 47 s (bands at 45 k-points) and 70 s (bands at 145 k-points) on 16 vCPUs (AMD EPYC).", "Together these used 2.1 vCPU-hours."]}}